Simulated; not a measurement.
{"formula": "La5In4Ga", "space_group": "P4/mmm", "property": "optical response and colour of a metal", "method": {"name": "r²SCAN", "program": "dft", "known_error": "In our tests on 21 metals, its reflectance near 633 nm missed the measured one by 4 percentage points in the median, but by 19 to 28 in copper, TiN and AuAl₂, and in an earlier test by 38 in VN."}, "notes": ["The spectrum is that of independent particles, without local fields or spin–orbit coupling. The free electrons' damping isn't calculated, but taken as 0.1 eV. The transitions between bands are smeared by 0.1 eV, and their lifetimes, which would smooth peaks and dips, are left out.", "A reflectance is a flat surface's at normal incidence, and the colour is that of its mirror reflection in daylight. They and ε are means over polarisations. The film is free-standing and has that mean ε, and the sunlight is AM1.5G. The sphere is far smaller than the wavelength, and a value for a range is a mean over photon energy. The dip is the lowest clear local minimum from 390 to 750 nm, and its place is only rough.", "r²SCAN misplaces the f levels of La, so the transitions from or to them are unreliable.", "The lowest plasmon is taken as the first energy at which ε₁ rises through zero with an ε₂ under 2, or under 5 if that zero is sharp. The strongest peak of energy loss can lie far higher. Over 8 eV ε₁ often grazes zero, so the plasmon can be many eV wide, and another zero could have counted. Its energy hasn't been tested against measurement."], "structure": {"cell": {"a": 3.888, "c": 19.927}, "sites": [["La", "1a", 0, 0, 0], ["La", "2g", 0, 0, 0.205], ["La", "2g", 0, 0, 0.409], ["In", "2h", 0.5, 0.5, 0.1026], ["In", "2h", 0.5, 0.5, 0.3066], ["Ga", "1d", 0.5, 0.5, 0.5]], "relaxed_in": "r²SCAN", "starting_structure": "a calculated one from the Alexandria database"}, "values": {"unscreened_plasma_energy_of_free_electrons_eV": 3.04, "least_unscreened_plasma_energy_over_polarisations_eV": 2.73, "polarisation_of_plasmon_and_onset": "across c", "lowest_plasmon_eV": 11.72, "interband_onset_eV": null, "reflectance_percent": {"450 nm": 59, "550 nm": 63, "633 nm": 57, "650 nm": 57}, "permittivity_at_633_nm": {"ε1": -2.3, "ε2": 22}, "dip_in_reflectance": {"wavelength_nm": 630, "reflectance_percent": 57}, "interband_ε2": {"0.5 eV": 23, "0.75 eV": 42, "1 eV": 50, "1.25 eV": 43, "1.5 eV": 33, "2 eV": 23, "3 eV": 9.3, "5 eV": 5.6}, "plasmonic_quality_−ε1/ε2_at_633_nm": 0.1, "colour_CIELAB": {"L*": 83, "a*": -5, "b*": 2, "C*": 5}, "sunlight_absorbed_by_an_opaque_piece_percent": 38, "daylight_through_a_10_nm_film_percent": 20, "width_of_hyperbolic_range_eV": 0.0, "absorption_of_a_small_sphere_in_water_um2_per_um3": {"400 to 700 nm": 18, "700 to 1350 nm": 4.0}, "mean_interband_ε2_from_800_to_2500_nm": 41}, "ground_state": {"method": "r²SCAN", "program": "dft", "energy_above_hull_meV_per_atom": 32, "magnetic_order": "none"}, "notes_on_the_results": {"notes": ["The free electrons' plasma energy is 3.04 eV (3.2 across c and 2.7 along c). The plasmon is given for light polarised across c, where the crystal conducts best. That polarisation's ε₁ first rises through zero at 0.42 eV, but with an ε₂ of 29 that is too damped to count as a plasmon. The lowest zero that is sharp, or has little loss, is the plasmon at 11.72 eV.", "Up to 8 eV, the mean ε₂ of the transitions between bands has local peaks of 50 at 1.0 eV and 7.2 at 5.6 eV. For light polarised across c, the ε₂ of the transitions between bands is already over 1 at 0.3 eV, the lowest energy that is looked at, so no onset is given. A clear window, in which it stays under 1 just above the plasmon, is looked for only where the plasmon lies under 5 eV.", "Between 0.5 and 5 eV, a small sphere of it in water absorbs with its most prominent peak at 4.09 eV, where its cross-section for each volume is 90 μm² per μm³ and ε is −2.5 + 4.5i for the polarisation that absorbs most. The sphere's plasmon needs ε₁ near −3.5 and a small ε₂.", "From 1.11 eV to 1.29 eV, ε₁ is negative for one polarisation and positive for another, and that is the widest of several such stretches. But to count as hyperbolic it has to be larger in size than ε₂ in both, and no such range is 0.05 eV wide. Within that stretch it comes nearest at 1.26 eV, where ε is 2.3 + 47i across c and −1.5 + 38i along c."]}, "run_times": {"this_property": ["r²SCAN single point with independent-particle optics (10 atoms, 256 k-points, 128-point k-mesh for the optics, 205 bands, k·p interpolation between the k-points): 3.2 min on 4 vCPUs (AMD EPYC)."]}}